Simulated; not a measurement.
{"formula": "V2MnRu5", "space_group": "I4/mmm", "property": "relaxed structure and formation energy", "method": {"name": "r²SCAN", "program": "dft", "known_error": "On magnetic metals in our tests, it missed measured formation enthalpies by 0.08 eV per atom and volumes by 2% on average. Its competing phases and elements may have used any of our builds. Put on one zero, their energies agreed within 0.13 meV per atom in nine of ten, but about one magnetic run in fifty ended in another state."}, "notes": ["A learned potential took the relaxation's first steps, and DFT finished it. No distortion of lower symmetry was looked for, except any that an order of spins or orbitals brings, so the crystal may be unstable against one.", "The hull is built from a list of measured and predicted phases of these elements, in the same method. Most of those were relaxed by a learned potential and then loosely by DFT, which in a few left the potential's cell as it was.", "In our tests the cohesive energies of 22 transition metals missed by 0.4 eV per atom on average, and a compound carries its elements' errors in proportion.", "The states at the Fermi level are averaged over about 0.1 eV.", "A label such as Ru1 counts that element's sites, in the structure's order.", "The formation energy is relative to bcc V, antiferromagnetic δ-Mn (lower in r²SCAN than its usual form) and hcp Ru.", "Our list of phases has no other structure of this formula, so none was compared.", "r²SCAN can give a metal moments that are too large, or that the real one lacks, and can choose the wrong order."], "caution": "Some of these results are doubtful; see the notes after them.", "values": {"formation_energy_eV_per_atom": -0.091, "energy_above_hull_meV_per_atom": 158, "cohesive_energy_eV_per_atom": 5.6, "band_gap_eV": 0.0, "states_at_fermi_level_per_eV_per_atom": 1.16, "unenhanced_sommerfeld_coefficient_mJ_per_K2_per_mol_of_atoms": 2.72, "density_g_per_cm3": 10.23, "volume_Å3_per_atom": 13.43, "magnetic_order": "ferrimagnetic", "kind_of_order_is_decided_in_this_method": false, "net_moment_μB_per_formula_unit": 3.07, "dimensions_of_bonding": 3, "is_polar": false, "nearest_neighbours_Å": {"Mn–Ru": 2.65, "Ru–Ru": 2.65, "V–Ru": 2.65}, "neighbours": {"V": "10 Ru (8 at 2.65 and 2 at 2.70 Å) and 2 Mn at 2.70 Å [cuboctahedron]", "Mn": "8 Ru at 2.65 Å and 4 V at 2.70 Å [cuboctahedron]", "Ru1": "8 Ru at 2.65 Å and 4 V at 2.70 Å [cuboctahedron]", "Ru2": "2 Mn at 2.65 Å, 4 V at 2.65 Å and 6 Ru (2 at 2.65 and 4 at 2.70 Å) [cuboctahedron]"}, "shortest_distances_of_other_pairs_Å": {"V–V": 3.68}, "lowest_mixture_of_other_formulas": [{"formula": "V2MnRu3", "space_group": "P4/mmm", "share_of_atoms": 0.75, "formation_energy_eV_per_atom": -0.332, "structure_is_from": "OQMD"}, {"formula": "Ru", "share_of_atoms": 0.25}], "energy_above_that_mixture_meV_per_atom": 158}, "structure": {"cell": {"a": 5.405, "c": 7.356}, "sites": [["V", "4c", 0, 0.5, 0], ["Mn", "2a", 0, 0, 0], ["Ru", "2b", 0, 0, 0.5], ["Ru", "8f", 0.25, 0.25, 0.25]], "relaxed_in": "r²SCAN", "before_relaxation": {"source": "a calculated one from the Alexandria database", "space_group": "I4/mmm", "cell": {"a": 5.395, "c": 7.486}, "sites": [["V", "4c", 0, 0.5, 0], ["Mn", "2a", 0, 0, 0], ["Ru", "2b", 0, 0, 0.5], ["Ru", "8f", 0.25, 0.25, 0.25]]}}, "notes_on_the_results": {"notes": ["The magnetic order is undecided, since the lowest states are too close to rank with confidence."]}, "run_times": {"relaxation_and_ground_state": ["The learned potential PET-OMat, first guess at the structure, which DFT may not use (8 atoms): 7 s on 4 vCPUs (AMD EPYC).", "r²SCAN single point (8 atoms, 5×5×5 k-mesh, spin-polarised): 22 s on 4 vCPUs (AMD EPYC).", "r²SCAN relaxation, 6 runs (spin-polarised): from 12 s (8 atoms, 7×7×7 k-mesh, 6 steps) to 2.2 min (32 atoms, 256 k-points, 5 steps) on 16 vCPUs (AMD EPYC), summing to 5.0 min.", "r²SCAN single point, 6 runs (spin-polarised): from 14 s (8 atoms, 432 k-points, light settings) to 50 s (8 atoms, 1,024 k-points) on 4 vCPUs (AMD EPYC), summing to 2.6 min.", "r²SCAN single point, 7 runs (spin-polarised): from 11 s (16 atoms, 216 k-points, light settings) to 77 s (32 atoms, 256 k-points) on 16 vCPUs, summing to 3.9 min.", "r²SCAN single point with band energies (8 atoms, 1,024 k-points, bands at 194 k-points, spin-polarised): 38 s on 16 vCPUs (Intel Xeon).", "Together these used 2.8 vCPU-hours."]}}